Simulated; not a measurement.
{"formula": "Ca3WO5Cl2", "space_group": "Pnma", "property": "effective masses", "method": {"name": "r²SCAN without spin–orbit coupling or phonons, as the bare bands' conductivity masses, averaged over each edge's carriers at 300 K", "program": "The DFT code and BoltzTraP2 26.3.1", "known_error": "In our tests against HSE06 with spin–orbit coupling, r²SCAN's mean masses were 8% off for the electrons of 12 semiconductors and 13% off for the holes of nine, which were mostly too light."}, "notes": ["A carrier's mass is the harmonic mean over directions.", "The distance to the next band is the least at one k-point, among the states within 0.1 eV of the edge.", "Values are capped at 50 mₑ. A heavier mass is only rough, and the interpolation's noise can make it far too light.", "The remaining notes are on the crystal's structure and ground state.", "In a wide-gap oxide of Ti, V, Nb, Ta, Mo or W, the gap in r²SCAN is typically 0 to 15% below the measured edge of absorption, by our tests."], "structure": {"cell": {"a": 11.822, "b": 5.588, "c": 11.127}, "sites": [["Ca", "4c", 0.1394, 0.25, 0.1654], ["Ca", "4c", 0.1659, 0.25, 0.6686], ["Ca", "4c", 0.3403, 0.25, 0.9189], ["W", "4c", 0.3092, 0.25, 0.4148], ["O", "4c", 0.456, 0.25, 0.4101], ["O", "8d", 0.2357, 0.5181, 0.0315], ["O", "8d", 0.2403, 0.5228, 0.8001], ["Cl", "4c", 0.0236, 0.25, 0.4153], ["Cl", "4c", 0.4659, 0.25, 0.7122]], "relaxed_in": "r²SCAN", "starting_structure": "a calculated one from the Materials Project"}, "values": {"electron_mass_mₑ": 2.6, "electron_masses_by_direction_mₑ": {"along b": 1.6, "along c": 1.9, "along a": "over 50"}, "electron_density_of_states_mass_mₑ": 5.0, "effective_density_of_conduction_states_at_300_K_per_cm3": 2.8e+20, "conduction_bottom_at": "Γ", "distance_to_the_next_conduction_band_eV": 0.0, "hole_mass_mₑ": 2.3, "hole_masses_by_direction_mₑ": {"along b": 1.2, "along c": 2.0, "along a": "over 50"}, "hole_density_of_states_mass_mₑ": 4.9, "effective_density_of_valence_states_at_300_K_per_cm3": 2.8e+20, "valence_top_at": "Γ", "distance_to_the_next_valence_band_eV": 0.0}, "ground_state": {"method": "r²SCAN", "program": "dft", "energy_above_hull_meV_per_atom": 0, "magnetic_order": "none"}, "notes_on_the_results": {"notes": ["Electrons, whose edge lies at Γ: 1.59 mₑ along b, 1.86 along c and 320 along a, with a harmonic mean of 2.57. Their density-of-states mass, with all bands and valleys, is 4.98 mₑ. Two bands meet at the edge, to within 5 meV.", "Holes, whose edge lies at Γ: 1.24 mₑ along b, 2.02 along c and 3100 along a, with a harmonic mean of 2.30. Their density-of-states mass, with all bands and valleys, is 4.94 mₑ. Two bands meet at the edge, to within 5 meV."]}, "run_times": {"this_property": ["r²SCAN single point with band energies, 6 runs (44 atoms, 12 k-points): from 18 s (bands at 20 k-points) to 3.3 min (bands at 320 k-points) on 16 vCPUs (AMD EPYC), summing to 8.8 min.", "r²SCAN single point with band energies (44 atoms, 12 k-points, bands at 2 k-points): 37 s on 4 vCPUs (AMD EPYC).", "BoltzTraP2, band interpolation and Boltzmann transport (44 atoms, 12 bands, 276 irreducible k-points): 6 s on 4 vCPUs (Intel Xeon).", "Together these used 2.4 vCPU-hours."]}}